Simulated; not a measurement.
{"formula": "Ba2Pd2Al", "space_group": "C2/c", "property": "orbital make-up of the electronic states", "method": {"name": "r²SCAN, with Löwdin's projections of the states", "program": "our DFT code", "known_error": "In our tests on 61 crystals, our DFT code and VASP agreed within 0.05 eV on a centre and 1 point on a share nine times in ten, but another choice of orbitals often changes a share by 10 to 60% of itself, and typically moves a centre by 0.1 eV, or by 0.3 for an early metal's d and 0.7 for a metal's p."}, "notes": ["Our DFT code projects the states on free atoms' orbitals, made orthogonal by Löwdin's method, and our own script averages over energy, so counts and shares are approximate.", "A shell's centre is the mean energy of the middle 80% of its filled states, over all its element's atoms, and its marks are the means around their 10% and 90% points. Its count includes its share of the bonds, so a formally empty shell has one too.", "Energies are from the Fermi level, and states are counted down to −12 eV, or −17 for Ba 5p and Al 3p. A shell may have gaps between its marks, so its centre is a mean and needn't be a level. Weight in a distant band can pull a mark far out, and the centre too.", "Densities of states are of both spins, and are converged to about 5%, except beside narrow peaks and in dips. Those at the Fermi level are averaged over about 0.1 eV, so beside a steep edge they take in its tail.", "The rest of the states lies in shells that aren't named, such as most elements' outer s, or in no orbital, as between the atoms. Most metals' empty p shells aren't projected on, so their neighbours' counts and shares take in part of that weight.", "The empty d shell of Ba is projected on for the shares, and not for the counts.", "The d shell of Ba is wide enough to take in part of the neighbours' states, so its weight at the Fermi level can be too high.", "These states are calculated without spin–orbit coupling, which would split Ba 5p."], "caution": "The crystal's structure or ground state is in some doubt; see the notes after the results.", "structure": {"cell": {"a": 10.845, "b": 6.369, "c": 8.095, "beta": 103.2}, "sites": [["Ba", "8f", 0.1509, 0.1268, 0.1477], ["Pd", "8f", 0.1165, 0.3774, 0.5073], ["Al", "4e", 0, 0.6019, 0.25]], "relaxed_in": "r²SCAN", "starting_structure": "a calculated one from the Alexandria database"}, "values": {"filled_shells": {"Ba 5p": {"electrons_per_atom": 6.0, "centre_eV": -14.01, "lower_mark_eV": -14.4, "upper_mark_eV": -13.7}, "Pd 4d": {"electrons_per_atom": 9.5, "centre_eV": -3.03, "lower_mark_eV": -3.8, "upper_mark_eV": -2.3}, "Al 3p": {"electrons_per_atom": 2.6, "centre_eV": -2.04, "lower_mark_eV": -5.1, "upper_mark_eV": -0.3}}, "states_at_the_fermi_level_per_eV_per_atom": 0.28, "mean_states_per_eV_per_atom_in_ranges_from_the_fermi_level": {"−1.5 to 0 eV": 0.45, "−0.3 to 0 eV": 0.48, "0 to 0.3 eV": 0.36, "0 to 1.5 eV": 0.72}, "shares_at_the_fermi_level_percent": {"Ba 5d": 38, "Al 3p": 27, "Pd 4d": 16, "the rest": 18}, "states_at_the_fermi_level_per_eV_per_atom_of_its_element": {"Ba 5d": 0.26, "Pd 4d": 0.11, "Al 3p": 0.38}}, "ground_state": {"method": "r²SCAN", "program": "our DFT code", "energy_above_hull_meV_per_atom": 29, "magnetic_order": "none"}, "notes_on_the_results": {"notes": ["Within 1.5 eV of the Fermi level the density of states, per eV and atom and averaged over about 0.1 eV, is highest (1.10) at the upper end of that range. Within 1.5 eV of the Fermi level it is lowest (0.25) at +0.05 eV.", "The remaining notes are on the crystal's structure and ground state.", "Another structure of this formula, one from Alexandria in space group R-3m, lies 17 meV per atom below the crystal."]}, "run_times": {"this_property": ["Our DFT code, r²SCAN single point with density of states, 2 runs (10 atoms, 245 k-points, 1,296-point k-mesh for the density of states): 79 to 90 s each on 16 vCPUs (Intel Xeon).", "Of these, the runs added for the analysis of the shells (methods run: r²SCAN) used 21 vCPU-minutes.", "Of these, the runs added for the analysis of the Fermi level (methods run: r²SCAN) used 24 vCPU-minutes.", "A calculation may also rest on runs that weren't added for it."]}}